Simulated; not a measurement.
{"formula": "ScPd9Al2", "space_group": "P4/mmm", "property": "Bader charges", "method": {"name": "r²SCAN, with Bader's analysis of the density", "program": "our DFT code", "known_error": "In our tests on over 100 crystals, our DFT code's and VASP's mean charges of an element differed by 0.01 e in the median, and by about 0.3 e at most, in perchlorates, where our DFT code's match a calculation with all the electrons."}, "notes": ["Sites are numbered by element in the order of the structure's list, and are given only where an element's atoms differ by 0.05 e or more.", "A Bader charge is not an oxidation state: in a salt it's usually smaller, and in an alloy it also counts how the atoms share the space.", "Our own script averages the atoms' charges, and gives any maximum of the density on a bond between two like atoms of a non-metal or metalloid to those atoms.", "Electrons between the atoms, as in an electride, count as an atom's unless the density has a maximum there."], "values": {"mean_charges_e": {"Sc": 1.66, "Pd": -0.57, "Al": 1.71}, "charges_of_unlike_sites_e": {"Pd1": -0.56, "Pd2": -0.62, "Pd3": -0.51, "Pd4": -0.57}, "mean_basin_volumes_Å3": {"Sc": 9.8, "Pd": 17.1, "Al": 7.4}}, "structure": {"cell": {"a": 3.923, "c": 11.614}, "sites": [["Sc", "1a", 0, 0, 0], ["Pd", "1c", 0.5, 0.5, 0], ["Pd", "2e", 0, 0.5, 0.5], ["Pd", "2h", 0.5, 0.5, 0.3361], ["Pd", "4i", 0, 0.5, 0.1744], ["Al", "2g", 0, 0, 0.3381]], "relaxed_in": "r²SCAN", "starting_structure": "a calculated one from the Alexandria database"}, "ground_state": {"method": "r²SCAN", "program": "our DFT code", "energy_above_hull_meV_per_atom": 30, "magnetic_order": "none"}, "run_times": {"this_property": ["Our DFT code, r²SCAN single point with Bader charges (12 atoms, 486 k-points): 30 s on 4 vCPUs (AMD EPYC)."]}}